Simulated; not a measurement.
{"formula": "FrUCl6", "space_group": "R-3m", "property": "electric field gradients and quadrupole couplings", "method": {"name": "r²SCAN+U (U = 1 eV on uranium)", "program": "dft", "known_error": "In our tests on 74 crystals, none a known magnet or with a U, 83 quadrupole couplings lay typically 10% from the measured ones, but small ones can be far off, and in four salts with nearly degenerate d orbitals Fe's Mössbauer splittings were mostly 1.6 to 3 times too large."}, "notes": ["The gradients are for atoms at rest. Vzz is the tensor's principal value of largest size. A coupling is the size of eQVzz/h, for the isotope's tabulated quadrupole moment Q (Stone, IAEA, INDC(NDS)-0833, 2021).", "Spin–orbit coupling is left out, which can move the gradients at and beside U. In our tests it moved some heavy elements' by next to nothing, and Bi's in Bi₂Se₃ by over half.", "We haven't compared a gradient at Fr with measurement, so the known error doesn't cover it.", "The gradients are those of the magnetic state, whose order, uneven filling of the orbitals or slight distortion can give a site a gradient or an asymmetry that the structure's symmetry forbids. Where it makes a site's atoms differ, the largest is given. An NQR line leaves out the hyperfine field of that order, which would split it.", "The remaining notes are on the crystal's structure and ground state.", "Nearly all the compounds of Fr from which the hull is built are copies of like elements' compounds, so a missing competing phase is likelier than usual.", "The ground state's moments on uranium are the spins alone, without the orbital moments that spin–orbit coupling brings. The real moments on uranium, and their order, may be quite different, or they may vanish.", "In our tests on UO₂, CeO₂ and CeF₃, the gap in r²SCAN+U was about 1 to 3 eV too narrow (against the measured gaps in Chen and Kaltsoyannis, J. Phys. Chem. C 126, 11426, 2022; Lukens et al., Chemical Science, 2023; and Itoh et al., Journal of Luminescence, 2009).", "With spin–orbit coupling a gap in r²SCAN+U is usually too narrow, so it needn't be nearer the real one than the gap without.", "r²SCAN+U can choose the wrong magnetic order, or give one to a crystal that really has none."], "caution": "The crystal's structure or ground state is in some doubt; see the notes after the results.", "values": {"sites": {"Fr": {"Vzz_1e21_V_per_m2": -1.12, "asymmetry": 0.0}, "U": {"Vzz_1e21_V_per_m2": null}, "Cl": {"Vzz_1e21_V_per_m2": 5.67, "asymmetry": 0.31, "Vzz_axis": "towards a neighbouring U", "isotope": "35Cl", "quadrupole_coupling_size_MHz": 11.2, "highest_NQR_line_MHz": 5.69}}}, "structure": {"cell": {"a": 10.117, "c": 9.413}, "sites": [["Fr", "3a", 0, 0, 0], ["U", "3b", 0, 0, 0.5], ["Cl", "18h", 0.1169, 0.8831, 0.6584]], "relaxed_in": "r²SCAN+U (U = 1 eV on uranium)", "starting_structure": "a guess, made by putting other elements into another crystal's structure, with its cell estimated from like compounds, by learned potentials and a fit to DFT's volumes"}, "ground_state": {"method": "r²SCAN+U", "program": "dft", "energy_above_hull_meV_per_atom": 0, "magnetic_order": "antiferromagnetic", "kind_of_order_is_decided_in_this_method": false}, "notes_on_the_results": {"notes": ["In 10²¹ V/m², Vzz comes out as −3.13 (asymmetry 0.00) at U. That isn't given as a value, since the f shell may be partly filled, and this calculation can't be relied on for which of its orbitals are filled.", "By Löwdin's projections, Cl's p orbital along the axis of Vzz holds 1.69 electrons, and the two across it 1.82 each on average. These counts move charge from anions to cations, so they compare only between sites with like neighbours, and to about 0.03 electron. In our tests an imbalance of under 0.2 electron followed the gradient poorly.", "The remaining notes are on the crystal's structure and ground state.", "The magnetic order is undecided, since the lowest states are too close to rank with confidence.", "The gap depends on the order: in r²SCAN+U and on the same k-points, another state, with a net moment of 1.0 μB per formula unit, has a gap that is 0.05 eV narrower.", "The electrons with a U may settle in several states, and this is the lowest that a search found in this cell."]}, "run_times": {"this_property": ["r²SCAN+U single point with electric field gradients (16 atoms, 80 k-points, spin-polarised): 47 s on 16 vCPUs (Intel Xeon).", "r²SCAN+U single point (16 atoms, 80 k-points, spin-polarised): 46 s on 16 vCPUs (Intel Xeon).", "Together these used 25 vCPU-minutes."]}}